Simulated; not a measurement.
{"formula": "Ca2MgBi2", "space_group": "P2_1/c", "property": "orbital make-up of the electronic states", "method": {"name": "r²SCAN+rVV10, with Löwdin's projections of the states", "program": "our DFT code", "known_error": "In our tests on 61 crystals, our DFT code and VASP agreed within 0.05 eV on a centre and 1 point on a share nine times in ten, but another choice of orbitals often changes a share by 10 to 60% of itself, and typically moves a centre by 0.1 eV, or by 0.3 for an early metal's d and 0.7 for a metal's p."}, "notes": ["Our DFT code projects the states on free atoms' orbitals, made orthogonal by Löwdin's method, and our own script averages over energy, so counts and shares are approximate.", "A shell's centre is the mean energy of the middle 80% of its filled states, over all its element's atoms, and its marks are the means around their 10% and 90% points. Its count includes its share of the bonds, so a formally empty shell has one too.", "Energies are from the valence-band top, and states are counted down to −17 eV. A shell may have gaps between its marks, so its centre is a mean and needn't be a level. Weight in a distant band can pull a mark far out, and the centre too.", "The shares of the highest filled and the lowest empty state are means over any states that are degenerate with them. Those within 0.3 eV can differ, since a flatter band nearby can outweigh that state.", "The rest of the states lies in shells that aren't named, such as most elements' outer s, or in no orbital, as between the atoms. Most metals' empty p shells aren't projected on, so their neighbours' counts and shares take in part of that weight.", "The empty d shell of Ca is projected on for the shares, and not for the counts.", "The d shell of Ca is wide enough to take in part of the neighbours' states, so its weight in the filled states can be too high.", "These states are calculated without spin–orbit coupling, which would split Bi 6p, and could mix or swap the make-up of the band edges.", "The remaining notes are on the crystal's structure and ground state.", "The ground state's two gaps alone don't show whether spin–orbit coupling has inverted the bands.", "Without spin–orbit coupling, the gap in r²SCAN+rVV10 of a compound of Pb, Bi or Po can be far wider than the real one, as it is in PbTe and Bi₂Te₃.", "With spin–orbit coupling a gap in r²SCAN+rVV10 is usually too narrow, unless the bands are inverted, so it needn't be nearer the real one than the gap without."], "values": {"filled_shells": {"Bi 6s": {"electrons_per_atom": 1.8, "centre_eV": -10.57, "lower_mark_eV": -11.0, "upper_mark_eV": -9.2}, "Bi 6p": {"electrons_per_atom": 4.9, "centre_eV": -1.96, "lower_mark_eV": -3.7, "upper_mark_eV": -0.9}}, "shares_within_0.3_eV_of_the_valence_band_top_percent": {"Bi 6p": 85, "Ca 3d": 12, "the rest": 3}, "shares_within_0.3_eV_of_the_conduction_band_bottom_percent": {"Ca 3d": 63, "Bi 6p": 7, "Bi 6s": 2, "the rest": 28}, "shares_of_the_highest_filled_state_percent": {"Bi 6p": 89, "Ca 3d": 9, "the rest": 2}, "shares_of_the_lowest_empty_state_percent": {"Ca 3d": 63, "Bi 6p": 9, "Bi 6s": 1, "the rest": 27}}, "structure": {"cell": {"a": 9.611, "b": 8.31, "c": 7.824, "beta": 92.15}, "sites": [["Ca", "4e", 0.0903, 0.2468, 0.0083], ["Ca", "4e", 0.3412, 0.7069, 0.4909], ["Mg", "4e", 0.3782, 0.0846, 0.339], ["Bi", "4e", 0.1235, 0.5687, 0.7537], ["Bi", "4e", 0.3716, 0.0891, 0.7259]], "relaxed_in": "r²SCAN+rVV10", "starting_structure": "a calculated one from the Alexandria database"}, "ground_state": {"method": "r²SCAN+rVV10", "program": "our DFT code", "energy_above_hull_meV_per_atom": 26, "magnetic_order": "none"}, "notes_on_the_results": {"notes": ["The remaining notes are on the crystal's structure and ground state.", "The crystal lies 26 meV per atom above another structure of this formula, one from OQMD in space group Cmc2_1."]}, "run_times": {"this_property": ["Our DFT code, r²SCAN+rVV10 single point with density of states, 2 runs (20 atoms, 48 k-points, 294-point k-mesh for the density of states): 80 to 88 s each on 16 vCPUs (Intel Xeon).", "Of these, the runs added for the analysis of the shells (methods run: r²SCAN+rVV10) used 23 vCPU-minutes.", "Of these, the runs added for the analysis of the band edges (methods run: r²SCAN+rVV10) used 21 vCPU-minutes.", "A calculation may also rest on runs that weren't added for it."]}}